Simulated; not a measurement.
{"formula": "Ag5F7", "space_group": "P-1", "property": "infrared spectrum", "method": {"name": "PBEsol+U (U = 5 eV on Ag), from the harmonic vibrations at Γ and the Born charges", "program": "dft", "known_error": "In our tests of r²SCAN on 200 measured infrared and Raman lines of 41 crystals, half of the frequencies were within 1.6% and nine in ten within 7%, soft ones worst, but no intensity was compared with a measurement; none of those tests was on a magnet or was in PBEsol+U."}, "notes": ["By symmetry, the optical modes are 15Ag, seen in Raman spectra alone; and 18Au, seen in infrared spectra alone.", "Only a few kinds of bond are examined in naming a mode's motion, so it may also stretch others.", "The lines are at their harmonic, transverse frequencies, and a negative one is imaginary. Stability away from Γ wasn't calculated. Intensities are areas, averaged over directions and for a mole of the formula as it's written. A relative one has the largest as 100, and is null where symmetry forbids the line. Only the main shares of the kinetic energy are given.", "The remaining notes are on the crystal's structure and ground state.", "r²SCAN can choose the wrong magnetic order, or give one to a crystal that really has none."], "caution": "Some of these results are doubtful; see the notes after them.", "structure": {"cell": {"a": 3.348, "b": 5.68, "c": 9.579, "alpha": 104.77, "beta": 92.27, "gamma": 100.23}, "sites": [["Ag", "1a", 0, 0, 0], ["Ag", "2i", 0.14, 0.2248, 0.417], ["Ag", "2i", 0.3426, 0.5983, 0.1935], ["F", "1f", 0.5, 0, 0.5], ["F", "2i", -0.0376, 0.9387, 0.2097], ["F", "2i", 0.209, 0.4997, 0.6362], ["F", "2i", 0.2943, 0.6917, 0.9497]], "relaxed_in": "r²SCAN", "starting_structure": "a calculated one from the Alexandria database"}, "values": {"infrared_active_lines": 18, "strongest_line_cm-1": null, "as_calculated_for_the_unstable_structure": {"strongest_line_cm-1": null, "its_intensity_km_per_mol": null, "total_intensity_km_per_mol": 18464, "highest_polar_longitudinal_frequency_cm-1": 414, "lines": [{"frequency_cm-1": -363, "symmetry": "Au", "relative_intensity": 100, "raman_active": false, "kinetic_energy": "F 98%", "motion": "stretches Ag–F"}, {"frequency_cm-1": 37, "symmetry": "Au", "relative_intensity": 0, "raman_active": false, "kinetic_energy": "Ag 80%, F 20%"}, {"frequency_cm-1": 44, "symmetry": "Au", "relative_intensity": 0, "raman_active": false, "kinetic_energy": "Ag 75%, F 25%"}, {"frequency_cm-1": 50, "symmetry": "Ag", "relative_intensity": null, "raman_active": true, "kinetic_energy": "Ag 86%"}, {"frequency_cm-1": 68, "symmetry": "Ag", "relative_intensity": null, "raman_active": true, "kinetic_energy": "Ag 90%"}, {"frequency_cm-1": 73, "symmetry": "Ag", "relative_intensity": null, "raman_active": true, "kinetic_energy": "Ag 94%"}, {"frequency_cm-1": 75, "symmetry": "Au", "relative_intensity": 0, "raman_active": false, "kinetic_energy": "Ag 93%"}, {"frequency_cm-1": 84, "symmetry": "Ag", "relative_intensity": null, "raman_active": true, "kinetic_energy": "Ag 91%"}, {"frequency_cm-1": 85, "symmetry": "Au", "relative_intensity": 0, "raman_active": false, "kinetic_energy": "Ag 85%"}, {"frequency_cm-1": 103, "symmetry": "Ag", "relative_intensity": null, "raman_active": true, "kinetic_energy": "Ag 75%, F 25%"}, {"frequency_cm-1": 112, "symmetry": "Au", "relative_intensity": 0, "raman_active": false, "kinetic_energy": "Ag 66%, F 34%"}, {"frequency_cm-1": 119, "symmetry": "Au", "relative_intensity": 0, "raman_active": false, "kinetic_energy": "Ag 80%, F 20%"}, {"frequency_cm-1": 125, "symmetry": "Ag", "relative_intensity": null, "raman_active": true, "kinetic_energy": "F 82%, Ag 18%"}, {"frequency_cm-1": 128, "symmetry": "Au", "relative_intensity": 0, "raman_active": false, "kinetic_energy": "F 77%, Ag 23%"}, {"frequency_cm-1": 134, "symmetry": "Ag", "relative_intensity": null, "raman_active": true, "kinetic_energy": "F 67%, Ag 33%"}, {"frequency_cm-1": 142, "symmetry": "Au", "relative_intensity": 0, "raman_active": false, "kinetic_energy": "F 87%"}, {"frequency_cm-1": 148, "symmetry": "Ag", "relative_intensity": null, "raman_active": true, "kinetic_energy": "F 61%, Ag 39%"}, {"frequency_cm-1": 154, "symmetry": "Au", "relative_intensity": 0, "raman_active": false, "kinetic_energy": "F 91%"}, {"frequency_cm-1": 165, "symmetry": "Ag", "relative_intensity": null, "raman_active": true, "kinetic_energy": "F 93%"}, {"frequency_cm-1": 168, "symmetry": "Au", "relative_intensity": 1, "raman_active": false, "kinetic_energy": "F 74%, Ag 26%"}, {"frequency_cm-1": 177, "symmetry": "Ag", "relative_intensity": null, "raman_active": true, "kinetic_energy": "F 69%, Ag 31%"}, {"frequency_cm-1": 194, "symmetry": "Au", "relative_intensity": 0, "raman_active": false, "kinetic_energy": "F 93%"}, {"frequency_cm-1": 202, "symmetry": "Au", "relative_intensity": 1, "raman_active": false, "kinetic_energy": "F 88%", "motion": "stretches Ag–F"}, {"frequency_cm-1": 214, "symmetry": "Ag", "relative_intensity": null, "raman_active": true, "kinetic_energy": "F 88%", "motion": "stretches Ag–F"}, {"frequency_cm-1": 229, "symmetry": "Au", "relative_intensity": 0, "raman_active": false, "kinetic_energy": "F 93%", "motion": "stretches Ag–F"}, {"frequency_cm-1": 252, "symmetry": "Ag", "relative_intensity": null, "raman_active": true, "kinetic_energy": "F 93%", "motion": "stretches Ag–F"}, {"frequency_cm-1": 293, "symmetry": "Ag", "relative_intensity": null, "raman_active": true, "kinetic_energy": "F 89%", "motion": "stretches Ag–F"}, {"frequency_cm-1": 298, "symmetry": "Au", "relative_intensity": 1, "raman_active": false, "kinetic_energy": "F 79%, Ag 21%", "motion": "stretches Ag–F"}, {"frequency_cm-1": 322, "symmetry": "Ag", "relative_intensity": null, "raman_active": true, "kinetic_energy": "F 96%", "motion": "stretches Ag–F"}, {"frequency_cm-1": 345, "symmetry": "Au", "relative_intensity": 0, "raman_active": false, "kinetic_energy": "F 84%, Ag 16%", "motion": "stretches Ag–F"}, {"frequency_cm-1": 371, "symmetry": "Ag", "relative_intensity": null, "raman_active": true, "kinetic_energy": "F 97%", "motion": "stretches Ag–F"}, {"frequency_cm-1": 384, "symmetry": "Au", "relative_intensity": 5, "raman_active": false, "kinetic_energy": "F 80%, Ag 20%", "motion": "stretches Ag–F"}, {"frequency_cm-1": 386, "symmetry": "Au", "relative_intensity": 2, "raman_active": false, "kinetic_energy": "F 76%, Ag 24%", "motion": "stretches Ag–F"}]}}, "ground_state": {"method": "r²SCAN", "program": "dft", "energy_above_hull_meV_per_atom": 2, "magnetic_order": "antiferromagnetic"}, "notes_on_the_results": {"notes": ["In PBEsol+U (U = 5 eV on Ag), a Born charge on F is over +5 e in one direction, as in very few of our runs. So the electrons may be near an instability, and these values far off.", "In r²SCAN the gap is under 0.3 eV, so the crystal was relaxed again in PBEsol+U, with a U of 5 eV on Ag. These results are for that crystal, and the structure that is given is the one from which it began. The new cell is 0.2% larger, and its gap on the k-mesh is 0.39 eV.", "The mode at 363i cm⁻¹ would give the strongest line if its frequency were real. No line or strength counts as a value, since the structure is unstable.", "The Born charges, as means over directions and each element's atoms, are 1.74 for Ag and −1.24 for F. A line's dipole needn't follow from the mean Born charges, since their principal values run from −0.18 to 5.19 for Ag and from −7.90 to 9.31 for F.", "An imaginary frequency means that in PBEsol+U the crystal would distort along that vibration. Moving the atoms along the vibration at 363i cm⁻¹ would lower the space group to P1.", "The remaining notes are on the crystal's structure and ground state.", "Without a U, the gap in r²SCAN of a compound with moments on an open d shell can be several times too narrow."]}, "run_times": {"this_property": ["PBEsol+U single point, 4 runs (24 atoms, spin-polarised): from 9 s (18 k-points, light settings) to 18 s (30 k-points) on 4 vCPUs (Intel Xeon), summing to 52 s.", "PBEsol+U single point, 2 runs (24 atoms, spin-polarised): 29 s (128 k-points) and 35 s (140 k-points) on 16 vCPUs (Intel Xeon).", "PBEsol+U search for the lowest filling of the orbitals, 2 runs (24 atoms, 12 k-points, spin-polarised, light settings): 15 to 43 s each on 4 vCPUs (Intel Xeon).", "PBEsol+U relaxation (24 atoms, 60 k-points, spin-polarised, 7 steps): 32 s on 16 vCPUs (Intel Xeon).", "PBEsol+U single point with band energies, 3 runs (24 atoms, 140 k-points, spin-polarised): from 39 s (bands at 39 k-points) to 76 s (bands at 225 k-points) on 16 vCPUs (Intel Xeon), summing to 2.7 min.", "PBEsol+U DFPT Γ-point phonons, permittivity and Born charges with their ground state (24 atoms, 140 k-points, further k-points of its own for the field's response, spin-polarised): 37 min on 16 vCPUs (Intel Xeon).", "Together these used 11 vCPU-hours."]}}